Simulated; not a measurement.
{"material": "amorphous SiO₂/largely crystalline HfO₂ with an oxide layer of 50% Al and 50% Ce, at 10.9×10¹⁴ cations/cm²", "family": "thinner and thicker dipole layers between amorphous silica and largely crystalline hafnia", "design": {"dopant": "Al", "codopant": "Ce", "share": 50, "cations": 12}, "added_cations_1e14_per_cm2": {"Al": 5.44, "Ce": 5.44}, "method": "Learned potentials made this structure. NEP89 quenched the two films, and PET-MAD relaxed them, and then, with every mass set to 25 u, melted the middle of the stack at 5000 K, held it at 3200 K for 4.5 ps, cooled it to 1400 K in 9 ps and then to 100 K, and relaxed it. r²SCAN at 500 eV (PAW, Γ point, dipole correction) then relaxed it for up to 12 steps, towards 0.12 eV/Å. Atoms tagged 0 stayed where the potentials put them, and those tagged 2 moved as one body. The undoped stacks' and crystalline oxides' values were calculated beforehand in the DFT code, with the same PAW files. A threshold shift is the vacuum step of a blank, which is the same stack with a layer of HfO₂, less this stack's. The blank's layer has as many cations as this one. What HSE06 adds to the blank is taken from a blank with eight. No cell was tested for whether bonds still join the silica to the hafnia.", "check_against_measurements": "At this dose the method failed its check. With La, Al and Y, mean shifts from the blank were 0.37 V off, where predicting no shift gives 0.29, though the three came out in the measured order. From the stack with no layer, which wasn't the check's zero, they were 0.20 V off. The measured values were interpolated or scaled from other doses, and the other elements and quantities are unchecked at this one. Measured with Al alone, in other stacks: +40 mV for each 10¹⁴/cm² (Suarez-Segovia et al., IEEE Electron Device Letters), and +0.12 V for 0.56 nm of its oxide (Zheng et al., IEEE Transactions on Electron Devices, 2022). No measured shift was compared for Ce.", "limits": "There is no silicon channel, gate metal or fixed charge, and the layer was put at the interface by hand. The potentials have no explicit long-range electrostatics. PET-MAD's energies favour large dipoles more than r²SCAN's do, so it probably exaggerates differences between layers. The slab's free faces can set its gap. The melt's height is fixed by an assumed volume for each oxide, which the added thickness mostly repeats.", "note": "This is one small glass. Its step scatters from glass to glass by 0.6 to 1.2 V, depending on the layer, so only the mean of many is a prediction. A state's shares are as the DFT code divides it among the atoms, and another division would give other shares.", "zero_of_the_shifts": "The blank only adds HfO₂ to HfO₂, which should shift nothing, yet its vacuum step lies 0.41 ± 0.05 V from that of the stack with no layer, for an unknown cause. So the zero of these shifts is unsure by about that much, and those from the blank were mostly more negative than the measured ones.", "threshold_shift_of_all_cells_V": {"mean": -0.475, "standard_error": 0.065, "cells": 122, "mean_from_the_stack_with_no_layer": -0.058}, "r2SCAN": {"vacuum_step_hafnia_less_silica_eV": -1.41, "slab_gap_eV": 1.464, "highest_filled_state_shares": {"O": 0.95, "Si": 0.0, "Hf": 0.04, "Ce": 0.0, "Al": 0.0}, "lowest_empty_state_shares": {"O": 0.04, "Si": 0.0, "Hf": 0.0, "Ce": 0.96, "Al": 0.0}, "threshold_shift_V": -0.719, "largest_force_left_eV_per_angstrom": 0.098, "dopants": {"Al": {"effective_coordination_number": 4.41, "oxygen_bond_angstrom": 1.799, "share_of_its_oxygens_on_Si": 0.61, "share_of_its_oxygens_on_Hf": 0.26}, "Ce": {"effective_coordination_number": 4.26, "oxygen_bond_angstrom": 2.198, "share_of_its_oxygens_on_Si": 0.48, "share_of_its_oxygens_on_Hf": 0.26}}, "Si_O_Si_bridges": 37, "oxygens_on_one_Si": 22, "O_O_bonds": 0}, "structure_from_the_learned_potentials": {"cell_angstrom": [10.5, 10.5, 30.0], "elements": "O Si O O O O O O O O O O O Si Si Si O O Si Si O O O O Si Si O Si Si O Si O Si O O O O Si O Si Si O O O Si O O O O O Si O O O O O O O Si O Si O Si O O Si Si Si Si O O O O Hf O O O Hf O O O Hf O O Hf O O Hf Hf O O Hf O O O O Hf O O O O Hf Hf O Hf O Hf Hf O Hf O O O Hf O O Hf O O Hf O O O Hf Hf O Hf O O O O Hf Hf O O Hf O O O O O Hf O O Ce O O Al Ce O O O O O O O Al O Ce O O Al O Al O O Ce O Ce O O O Al O Al Ce O", "tags": "100110001110111100110010000011100110110001111101011010011110000111001100121121222111221122211111122121222221211212221121221121112212211221112221111111111111111111111111111111111", "positions_angstrom": [[0.412, 9.373, 14.639], [8.002, 7.991, 6.042], [7.133, 3.147, 7.412], [7.941, 6.558, 9.507], [0.907, 7.03, 10.606], [8.863, 3.274, 5.505], [6.727, 7.056, 5.655], [1.797, 2.548, 8.491], [0.566, 9.605, 11.742], [4.902, 4.63, 13.064], [1.699, 4.667, 14.624], [3.029, 1.208, 6.577], [3.5, 5.765, 15.901], [1.251, 9.091, 15.993], [0.974, 3.367, 14.092], [7.707, 6.869, 16.07], [7.755, 9.486, 5.38], [6.931, 1.698, 5.156], [1.002, 4.032, 11.317], [5.691, 9.986, 12.124], [6.109, 5.636, 7.788], [7.339, 0.576, 7.516], [1.464, 3.106, 12.556], [2.779, 5.827, 8.393], [5.842, 5.8, 6.2], [6.678, 1.872, 8.283], [9.803, 2.257, 7.96], [6.895, 0.259, 5.957], [4.412, 8.731, 9.432], [0.183, 3.042, 10.343], [0.089, 6.655, 12.034], [10.271, 7.116, 8.173], [10.006, 3.238, 6.642], [4.037, 1.804, 15.104], [2.232, 4.911, 10.663], [5.298, 10.439, 5.959], [5.73, 5.505, 10.524], [6.036, 5.392, 12.162], [10.113, 4.796, 7.088], [2.876, 5.554, 6.793], [8.895, 7.682, 8.831], [7.217, 2.1, 9.742], [7.483, 4.712, 12.344], [4.687, 9.483, 10.855], [10.07, 10.059, 10.549], [8.193, 2.081, 12.814], [8.03, 8.326, 7.626], [10.388, 5.052, 11.898], [1.516, 6.285, 6.208], [7.146, 9.319, 12.408], [2.71, 0.962, 14.762], [4.183, 9.732, 8.125], [6.142, 6.9, 12.767], [0.881, 2.665, 5.993], [4.234, 6.1, 6.07], [9.332, 8.841, 9.821], [4.741, 9.566, 13.374], [3.158, 7.754, 9.979], [2.237, 6.358, 9.859], [3.01, 3.944, 6.6], [10.464, 6.344, 6.749], [6.355, 4.455, 5.385], [4.367, 0.51, 7.163], [1.74, 7.472, 16.102], [8.968, 0.459, 11.255], [6.342, 6.307, 9.251], [2.219, 2.569, 6.912], [7.271, 3.165, 5.8], [0.402, 2.033, 9.115], [5.64, 7.768, 9.1], [9.401, 7.14, 5.743], [5.075, 1.674, 8.065], [7.507, 2.166, 21.181], [9.292, 10.262, 24.416], [5.696, 2.292, 19.311], [0.547, 10.203, 20.868], [5.791, 8.798, 23.023], [9.345, 6.052, 20.66], [2.292, 1.021, 22.836], [2.292, 3.546, 23.025], [7.542, 1.055, 24.792], [7.68, 8.655, 19.464], [6.17, 6.146, 16.101], [2.417, 10.048, 19.171], [7.541, 7.68, 23.313], [4.04, 6.306, 24.784], [4.084, 10.158, 21.028], [3.999, 3.584, 19.216], [2.292, 10.263, 24.418], [4.043, 9.114, 24.844], [9.29, 1.016, 22.834], [5.736, 0.814, 20.739], [0.356, 3.419, 17.328], [0.546, 2.18, 21.157], [5.832, 7.549, 19.463], [7.656, 7.425, 21.159], [7.53, 3.42, 19.526], [4.042, 1.056, 24.788], [2.292, 8.796, 23.026], [7.442, 10.129, 20.909], [5.792, 6.272, 22.831], [2.311, 6.159, 20.6], [4.041, 2.431, 23.317], [9.291, 3.541, 23.028], [5.792, 5.015, 24.413], [7.538, 3.866, 24.843], [4.04, 7.682, 23.315], [0.408, 3.363, 19.335], [7.54, 9.114, 24.84], [4.02, 8.836, 19.467], [4.01, 2.199, 21.159], [0.543, 3.863, 24.843], [5.888, 5.071, 18.854], [5.792, 10.264, 24.416], [9.293, 8.793, 23.025], [0.539, 6.304, 24.793], [9.258, 0.75, 20.739], [3.924, 7.483, 21.103], [9.295, 6.265, 22.832], [2.32, 0.922, 20.705], [2.286, 6.27, 22.834], [4.042, 3.865, 24.843], [2.193, 7.516, 18.993], [0.522, 8.879, 19.316], [0.541, 7.676, 23.318], [4.318, 7.612, 17.528], [5.804, 6.022, 20.789], [7.056, 3.642, 14.97], [0.542, 9.112, 24.844], [7.541, 6.307, 24.784], [3.384, 7.533, 13.961], [2.291, 5.014, 24.416], [7.54, 2.428, 23.318], [0.624, 7.416, 21.142], [7.492, 4.904, 20.968], [0.542, 2.428, 23.317], [5.791, 3.548, 23.022], [9.197, 9.959, 19.147], [8.808, 1.116, 15.442], [0.664, 4.924, 20.612], [5.794, 1.022, 22.836], [9.292, 5.013, 24.417], [0.539, 1.053, 24.788], [2.597, 10.101, 15.754], [4.808, 4.133, 15.169], [7.392, 2.75, 17.548], [5.657, 10.115, 18.934], [5.833, 6.634, 17.86], [2.487, 8.97, 12.488], [7.632, 7.873, 14.789], [2.523, 0.391, 13.246], [2.747, 5.171, 18.627], [5.932, 1.011, 11.825], [0.523, 9.335, 17.371], [7.358, 7.681, 17.487], [9.249, 2.181, 19.33], [7.655, 7.752, 12.984], [0.435, 0.471, 9.503], [9.031, 3.621, 16.476], [9.831, 3.5, 14.23], [1.174, 6.981, 13.201], [7.522, 1.487, 11.314], [8.88, 5.809, 16.11], [2.164, 6.371, 14.657], [4.064, 4.917, 20.82], [9.392, 7.472, 19.267], [9.559, 0.495, 13.83], [5.721, 10.02, 16.068], [5.032, 8.259, 15.119], [4.533, 3.24, 17.226], [9.136, 4.665, 19.057], [9.188, 7.344, 12.315], [8.095, 3.631, 13.525], [1.332, 1.932, 14.847], [2.818, 6.572, 17.425], [5.745, 1.307, 17.037], [2.298, 2.448, 19.241]]}, "structure_after_r2SCAN": {"cell_angstrom": [10.5, 10.5, 30.0], "elements": "O Si O O O O O O O O O O O Si Si Si O O Si Si O O O O Si Si O Si Si O Si O Si O O O O Si O Si Si O O O Si O O O O O Si O O O O O O O Si O Si O Si O O Si Si Si Si O O O O Hf O O O Hf O O O Hf O O Hf O O Hf Hf O O Hf O O O O Hf O O O O Hf Hf O Hf O Hf Hf O Hf O O O Hf O O Hf O O Hf O O O Hf Hf O Hf O O O O Hf Hf O O Hf O O O O O Hf O O Ce O O Al Ce O O O O O O O Al O Ce O O Al O Al O O Ce O Ce O O O Al O Al Ce O", "tags": "100110001110111100110010000011100110110001111101011010011110000111001100121121222111221122211111122121222221211212221121221121112212211221112221111111111111111111111111111111111", "positions_angstrom": [[0.534, 9.553, 14.545], [8.002, 7.991, 6.042], [7.133, 3.147, 7.412], [7.95, 6.561, 9.515], [0.927, 7.049, 10.541], [8.863, 3.274, 5.505], [6.727, 7.056, 5.655], [1.797, 2.548, 8.491], [0.659, 9.579, 11.651], [4.926, 4.707, 12.99], [1.814, 4.83, 14.5], [3.029, 1.208, 6.577], [3.578, 5.949, 15.854], [1.378, 9.285, 15.897], [1.075, 3.517, 14.039], [7.827, 7.059, 15.922], [7.755, 9.486, 5.38], [6.931, 1.698, 5.156], [1.025, 4.092, 11.289], [5.696, 10.089, 12.012], [6.109, 5.636, 7.788], [7.339, 0.576, 7.516], [1.493, 3.14, 12.512], [2.779, 5.827, 8.393], [5.842, 5.8, 6.2], [6.678, 1.872, 8.283], [9.803, 2.257, 7.96], [6.895, 0.259, 5.957], [4.426, 8.747, 9.413], [0.175, 3.114, 10.327], [0.166, 6.743, 12.0], [10.271, 7.116, 8.173], [10.006, 3.238, 6.642], [4.151, 1.99, 15.036], [2.278, 4.948, 10.67], [5.298, 10.439, 5.959], [5.711, 5.552, 10.493], [6.085, 5.442, 12.103], [10.113, 4.796, 7.088], [2.876, 5.554, 6.793], [8.895, 7.682, 8.831], [7.285, 2.063, 9.726], [7.52, 4.722, 12.234], [4.652, 9.58, 10.8], [10.091, 10.07, 10.537], [8.228, 2.148, 12.833], [8.03, 8.326, 7.626], [10.459, 5.131, 11.924], [1.516, 6.285, 6.208], [7.1, 9.326, 12.17], [2.828, 1.145, 14.686], [4.183, 9.732, 8.125], [6.242, 6.918, 12.76], [0.881, 2.665, 5.993], [4.234, 6.1, 6.07], [9.314, 8.877, 9.805], [4.773, 9.744, 13.307], [3.198, 7.766, 9.971], [2.27, 6.381, 9.845], [3.01, 3.944, 6.6], [10.464, 6.344, 6.749], [6.355, 4.455, 5.385], [4.367, 0.51, 7.163], [1.834, 7.671, 16.022], [9.055, 0.486, 11.34], [6.353, 6.334, 9.229], [2.219, 2.569, 6.912], [7.271, 3.165, 5.8], [0.396, 2.073, 9.117], [5.678, 7.811, 9.105], [9.401, 7.14, 5.743], [5.075, 1.674, 8.065], [7.702, 2.535, 21.045], [9.457, 10.661, 24.276], [5.868, 2.684, 19.244], [0.701, 10.59, 20.753], [5.957, 9.198, 22.882], [9.502, 6.4, 20.54], [2.457, 1.421, 22.696], [2.458, 3.946, 22.884], [7.708, 1.455, 24.652], [7.887, 8.967, 19.298], [6.272, 6.383, 15.99], [2.552, 10.399, 19.047], [7.706, 8.079, 23.172], [4.205, 6.705, 24.644], [4.242, 10.522, 20.887], [4.155, 3.912, 19.158], [2.457, 10.663, 24.277], [4.208, 9.513, 24.704], [9.455, 1.415, 22.693], [5.887, 1.181, 20.613], [0.554, 3.772, 17.214], [0.687, 2.567, 21.014], [5.991, 7.946, 19.299], [7.816, 7.805, 21.008], [7.685, 3.785, 19.415], [4.207, 1.455, 24.647], [2.457, 9.196, 22.885], [7.566, 10.498, 20.685], [5.958, 6.672, 22.691], [2.477, 6.524, 20.498], [4.207, 2.83, 23.177], [9.457, 3.941, 22.888], [5.957, 5.414, 24.273], [7.704, 4.265, 24.702], [4.206, 8.082, 23.174], [0.588, 3.746, 19.225], [7.706, 9.513, 24.699], [4.159, 9.201, 19.327], [4.155, 2.582, 21.022], [0.708, 4.262, 24.702], [6.02, 5.425, 18.737], [5.958, 10.664, 24.276], [9.459, 9.192, 22.884], [0.704, 6.703, 24.652], [9.411, 1.133, 20.588], [4.102, 7.86, 20.962], [9.46, 6.665, 22.691], [2.461, 1.278, 20.58], [2.451, 6.67, 22.694], [4.208, 4.264, 24.702], [2.377, 7.86, 18.867], [0.693, 9.23, 19.226], [0.706, 8.076, 23.178], [4.456, 7.897, 17.366], [5.954, 6.421, 20.656], [7.112, 3.795, 14.905], [0.708, 9.512, 24.704], [7.706, 6.706, 24.644], [3.5, 7.687, 13.915], [2.457, 5.414, 24.275], [7.706, 2.828, 23.178], [0.797, 7.814, 20.998], [7.638, 5.285, 20.836], [0.707, 2.827, 23.176], [5.957, 3.947, 22.882], [9.38, 10.303, 19.024], [9.009, 1.372, 15.458], [0.823, 5.308, 20.512], [5.96, 1.421, 22.695], [9.457, 5.413, 24.276], [0.705, 1.453, 24.648], [2.742, 10.264, 15.648], [4.907, 4.348, 15.096], [7.495, 3.03, 17.45], [5.693, 10.561, 18.716], [5.975, 6.948, 17.735], [2.558, 9.11, 12.473], [7.723, 8.087, 14.66], [2.571, 0.585, 13.177], [2.865, 5.484, 18.559], [5.974, 1.119, 11.801], [0.657, 9.601, 17.257], [7.539, 7.899, 17.339], [9.424, 2.545, 19.141], [7.713, 7.858, 12.867], [0.427, 0.515, 9.509], [9.208, 3.782, 16.41], [9.924, 3.608, 14.151], [1.268, 7.12, 13.143], [7.596, 1.52, 11.32], [8.972, 5.971, 15.906], [2.273, 6.532, 14.595], [4.234, 5.295, 20.722], [9.567, 7.801, 19.128], [9.769, 0.777, 13.82], [5.886, 10.253, 15.922], [5.169, 8.498, 15.04], [4.65, 3.457, 17.155], [9.306, 5.013, 18.947], [9.262, 7.429, 12.266], [8.154, 3.731, 13.476], [1.455, 2.115, 14.851], [2.944, 6.848, 17.337], [5.873, 1.583, 16.936], [2.45, 2.784, 19.131]]}, "run_times": ["melt and quench of 2 cells with the learned potential PET-MAD, 64 runs (177 atoms): 2,208 to 4,843 s each on 4 vCPUs (AMD EPYC, Intel Xeon).", "r²SCAN relaxation, 127 runs (177 atoms): 506 to 12,526 s each on 16 vCPUs (AMD EPYC, Intel Xeon).", "HSE06 single point, 4 runs (177 atoms): 598 to 713 s each on 16 vCPUs (AMD EPYC).", "r²SCAN relaxation, with no result as it passed its time limit: 21,604 s on 16 vCPUs (AMD EPYC)."]}